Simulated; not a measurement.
{"formula": "BaTa6O16", "space_group": "Amm2", "property": "Raman spectrum", "method": {"name": "harmonic modes at Γ, from force constants, Born charges and Raman tensors by perturbation theory in r²SCAN, with Placzek's formula for a powder's areas at 532 nm and 300 K, off resonance", "program": "The DFT code, with our own scripts for the modes, their symmetries and their areas", "known_error": "In our tests on 40 insulators, half of 110 measured Raman lines were met within 1.4%, and nine in ten within 7%; none of those crystals had an imaginary mode at Γ."}, "notes": ["Strongest means of largest area. Widths aren't calculated, and a narrow line may stand taller.", "A mode whose frequency is imaginary or zero has no Raman strength.", "Only a few kinds of bond are examined in naming a mode's motion, so it may also stretch others.", "A negative frequency is an imaginary one.", "The values leave out spin–orbit coupling.", "The remaining notes are on the crystal's structure and ground state.", "The gap in r²SCAN is typically 20 to 30% too narrow, by our tests."], "caution": "Some of these results are doubtful; see the notes after them.", "values": {"lines_allowed_by_symmetry": 66, "strongest_line_cm-1": null, "strongest_line_percent_of_area": null, "strongest_line_efficiency_1e-9_per_cm_per_sr": null, "total_efficiency_1e-9_per_cm_per_sr": null, "lines": [{"frequency_cm-1": -55, "symmetry": "B1", "area_percent_of_strongest": null, "kinetic_energy_and_motion": "Ta 87%"}, {"frequency_cm-1": -46, "symmetry": "A2", "area_percent_of_strongest": null, "kinetic_energy_and_motion": "Ta 100%"}, {"frequency_cm-1": -40, "symmetry": "B1", "area_percent_of_strongest": null, "kinetic_energy_and_motion": "Ta 93%"}, {"frequency_cm-1": 30, "symmetry": "B1", "area_percent_of_strongest": null, "kinetic_energy_and_motion": "Ta 94%"}, {"frequency_cm-1": 40, "symmetry": "B2", "area_percent_of_strongest": null, "kinetic_energy_and_motion": "Ba 55%, Ta 37%"}, {"frequency_cm-1": 55, "symmetry": "A2", "area_percent_of_strongest": null, "kinetic_energy_and_motion": "Ta 99%"}, {"frequency_cm-1": 80, "symmetry": "B2", "area_percent_of_strongest": null, "kinetic_energy_and_motion": "Ta 71%, O 17%"}, {"frequency_cm-1": 83, "symmetry": "A1", "area_percent_of_strongest": null, "kinetic_energy_and_motion": "Ta 84%"}, {"frequency_cm-1": 86, "symmetry": "B1", "area_percent_of_strongest": null, "kinetic_energy_and_motion": "Ta 49%, O 32%, Ba 19%"}, {"frequency_cm-1": 107, "symmetry": "B2", "area_percent_of_strongest": null, "kinetic_energy_and_motion": "Ta 45%, O 37%, Ba 18%"}, {"frequency_cm-1": 114, "symmetry": "A1", "area_percent_of_strongest": null, "kinetic_energy_and_motion": "Ba 47%, Ta 44%"}, {"frequency_cm-1": 127, "symmetry": "B2", "area_percent_of_strongest": null, "kinetic_energy_and_motion": "Ta 74%, O 24%"}, {"frequency_cm-1": 135, "symmetry": "B1", "area_percent_of_strongest": null, "kinetic_energy_and_motion": "Ba 65%, O 34%"}, {"frequency_cm-1": 145, "symmetry": "B2", "area_percent_of_strongest": null, "kinetic_energy_and_motion": "Ta 53%, O 47%"}, {"frequency_cm-1": 154, "symmetry": "A1", "area_percent_of_strongest": null, "kinetic_energy_and_motion": "O 54%, Ta 41%"}, {"frequency_cm-1": 158, "symmetry": "B2", "area_percent_of_strongest": null, "kinetic_energy_and_motion": "O 61%, Ta 38%"}, {"frequency_cm-1": 170, "symmetry": "A1", "area_percent_of_strongest": null, "kinetic_energy_and_motion": "Ta 43%, O 40%, Ba 17%"}, {"frequency_cm-1": 179, "symmetry": "B2", "area_percent_of_strongest": null, "kinetic_energy_and_motion": "O 64%, Ta 35%"}, {"frequency_cm-1": 183, "symmetry": "A1", "area_percent_of_strongest": null, "kinetic_energy_and_motion": "Ta 54%, O 37%"}, {"frequency_cm-1": 197, "symmetry": "A1", "area_percent_of_strongest": null, "kinetic_energy_and_motion": "Ta 52%, O 48%"}, {"frequency_cm-1": 201, "symmetry": "B2", "area_percent_of_strongest": null, "kinetic_energy_and_motion": "Ta 56%, O 44%"}, {"frequency_cm-1": 206, "symmetry": "A1", "area_percent_of_strongest": null, "kinetic_energy_and_motion": "O 80%, Ta 18%"}, {"frequency_cm-1": 211, "symmetry": "B2", "area_percent_of_strongest": null, "kinetic_energy_and_motion": "O 89%"}, {"frequency_cm-1": 222, "symmetry": "A1", "area_percent_of_strongest": null, "kinetic_energy_and_motion": "Ta 52%, O 47%"}, {"frequency_cm-1": 228, "symmetry": "B1", "area_percent_of_strongest": null, "kinetic_energy_and_motion": "O 99%"}, {"frequency_cm-1": 234, "symmetry": "A2", "area_percent_of_strongest": null, "kinetic_energy_and_motion": "O 100%"}, {"frequency_cm-1": 253, "symmetry": "B1", "area_percent_of_strongest": null, "kinetic_energy_and_motion": "O 100%"}, {"frequency_cm-1": 258, "symmetry": "A1", "area_percent_of_strongest": null, "kinetic_energy_and_motion": "O 83%, Ta 16%"}, {"frequency_cm-1": 265, "symmetry": "B2", "area_percent_of_strongest": null, "kinetic_energy_and_motion": "O 94%"}, {"frequency_cm-1": 270, "symmetry": "A2", "area_percent_of_strongest": null, "kinetic_energy_and_motion": "O 100%"}, {"frequency_cm-1": 279, "symmetry": "B2", "area_percent_of_strongest": null, "kinetic_energy_and_motion": "O 73%, Ta 27%"}, {"frequency_cm-1": 288, "symmetry": "A2", "area_percent_of_strongest": null, "kinetic_energy_and_motion": "O 100%"}, {"frequency_cm-1": 294, "symmetry": "B1", "area_percent_of_strongest": null, "kinetic_energy_and_motion": "O 99%"}, {"frequency_cm-1": 303, "symmetry": "A1", "area_percent_of_strongest": null, "kinetic_energy_and_motion": "O 78%, Ta 22%"}, {"frequency_cm-1": 310, "symmetry": "B2", "area_percent_of_strongest": null, "kinetic_energy_and_motion": "O 71%, Ta 28%"}, {"frequency_cm-1": 314, "symmetry": "A1", "area_percent_of_strongest": null, "kinetic_energy_and_motion": "O 89%"}, {"frequency_cm-1": 318, "symmetry": "B1", "area_percent_of_strongest": null, "kinetic_energy_and_motion": "O 100%"}, {"frequency_cm-1": 330, "symmetry": "A2", "area_percent_of_strongest": null, "kinetic_energy_and_motion": "O 100%"}, {"frequency_cm-1": 330, "symmetry": "B2", "area_percent_of_strongest": null, "kinetic_energy_and_motion": "O 71%, Ta 29%"}, {"frequency_cm-1": 337, "symmetry": "A1", "area_percent_of_strongest": null, "kinetic_energy_and_motion": "O 83%, Ta 17%"}, {"frequency_cm-1": 339, "symmetry": "B1", "area_percent_of_strongest": null, "kinetic_energy_and_motion": "O 99%"}, {"frequency_cm-1": 353, "symmetry": "B2", "area_percent_of_strongest": null, "kinetic_energy_and_motion": "O 97%"}, {"frequency_cm-1": 355, "symmetry": "A1", "area_percent_of_strongest": null, "kinetic_energy_and_motion": "O 80%, Ta 20%"}, {"frequency_cm-1": 366, "symmetry": "A1", "area_percent_of_strongest": null, "kinetic_energy_and_motion": "O 87%"}, {"frequency_cm-1": 388, "symmetry": "A1", "area_percent_of_strongest": null, "kinetic_energy_and_motion": "O 83%, Ta 17%"}, {"frequency_cm-1": 410, "symmetry": "B2", "area_percent_of_strongest": null, "kinetic_energy_and_motion": "O 92%; stretches Ta–O"}, {"frequency_cm-1": 450, "symmetry": "B2", "area_percent_of_strongest": null, "kinetic_energy_and_motion": "O 99%; stretches Ta–O"}, {"frequency_cm-1": 452, "symmetry": "B1", "area_percent_of_strongest": null, "kinetic_energy_and_motion": "O 100%; stretches Ta–O"}, {"frequency_cm-1": 456, "symmetry": "A1", "area_percent_of_strongest": null, "kinetic_energy_and_motion": "O 93%; stretches Ta–O"}, {"frequency_cm-1": 497, "symmetry": "A2", "area_percent_of_strongest": null, "kinetic_energy_and_motion": "O 100%; stretches Ta–O"}, {"frequency_cm-1": 510, "symmetry": "B2", "area_percent_of_strongest": null, "kinetic_energy_and_motion": "O 99%; stretches Ta–O"}, {"frequency_cm-1": 510, "symmetry": "A1", "area_percent_of_strongest": null, "kinetic_energy_and_motion": "O 91%"}, {"frequency_cm-1": 523, "symmetry": "B1", "area_percent_of_strongest": null, "kinetic_energy_and_motion": "O 100%; stretches Ta–O"}, {"frequency_cm-1": 529, "symmetry": "A2", "area_percent_of_strongest": null, "kinetic_energy_and_motion": "O 100%; stretches Ta–O"}, {"frequency_cm-1": 545, "symmetry": "B1", "area_percent_of_strongest": null, "kinetic_energy_and_motion": "O 100%; stretches Ta–O"}, {"frequency_cm-1": 562, "symmetry": "B2", "area_percent_of_strongest": null, "kinetic_energy_and_motion": "O 100%; stretches Ta–O"}, {"frequency_cm-1": 570, "symmetry": "B1", "area_percent_of_strongest": null, "kinetic_energy_and_motion": "O 100%; stretches Ta–O"}, {"frequency_cm-1": 581, "symmetry": "A1", "area_percent_of_strongest": null, "kinetic_energy_and_motion": "O 100%; stretches Ta–O"}, {"frequency_cm-1": 616, "symmetry": "B2", "area_percent_of_strongest": null, "kinetic_energy_and_motion": "O 99%; stretches Ta–O"}, {"frequency_cm-1": 639, "symmetry": "A1", "area_percent_of_strongest": null, "kinetic_energy_and_motion": "O 97%; stretches Ta–O"}, {"frequency_cm-1": 686, "symmetry": "A1", "area_percent_of_strongest": null, "kinetic_energy_and_motion": "O 99%; stretches Ta–O"}, {"frequency_cm-1": 688, "symmetry": "B2", "area_percent_of_strongest": null, "kinetic_energy_and_motion": "O 99%; stretches Ta–O"}, {"frequency_cm-1": 821, "symmetry": "B2", "area_percent_of_strongest": null, "kinetic_energy_and_motion": "O 98%; stretches Ta–O"}, {"frequency_cm-1": 882, "symmetry": "A1", "area_percent_of_strongest": null, "kinetic_energy_and_motion": "O 99%; stretches Ta–O"}, {"frequency_cm-1": 891, "symmetry": "A1", "area_percent_of_strongest": null, "kinetic_energy_and_motion": "O 98%; stretches Ta–O"}, {"frequency_cm-1": 895, "symmetry": "B2", "area_percent_of_strongest": null, "kinetic_energy_and_motion": "O 98%; stretches Ta–O"}], "optical_modes_by_where_symmetry_allows_them": {"Raman": "8A2", "Raman and infrared": "22A1 + 14B1 + 22B2"}, "mean_electronic_permittivity": 5.04}, "structure": {"cell": {"a": 3.882, "b": 10.283, "c": 15.124}, "sites": [["Ba", "2a", 0, 0, -0.0001], ["Ta", "2b", 0.5, 0, 0.1943], ["Ta", "2b", 0.5, 0, 0.4074], ["Ta", "4e", 0.5, 0.1852, 0.5848], ["Ta", "4e", 0.5, 0.1858, 0.8334], ["O", "2a", 0, 0, 0.1856], ["O", "2a", 0, 0, 0.4032], ["O", "2b", 0.5, 0, 0.5427], ["O", "2b", 0.5, 0, 0.8777], ["O", "4d", 0, 0.1763, 0.8515], ["O", "4d", 0, 0.1908, 0.5812], ["O", "4e", 0.5, 0.1225, 0.2944], ["O", "4e", 0.5, 0.1269, 0.0951], ["O", "4e", 0.5, 0.1504, 0.7112], ["O", "4e", 0.5, 0.1983, 0.4473]], "relaxed_in": "r²SCAN", "starting_structure": "a calculated one from the Materials Project"}, "ground_state": {"method": "r²SCAN", "program": "dft", "energy_above_hull_meV_per_atom": 7, "magnetic_order": "none"}, "notes_on_the_results": {"notes": ["Its lines under 50 cm⁻¹ aren't counted among the strongest, in the shares or in the efficiencies. They lie close to the laser's own line, and their areas go nearly as the inverse square of an unsure frequency. As calculated, and in percent of the strongest line above 50 cm⁻¹, those areas are 515 at 30 and 237 at 40 cm⁻¹.", "By the unsettled areas, the line of largest area above 50 cm⁻¹, at 616 cm⁻¹ and of symmetry B2, has an efficiency of 95.3 × 10⁻⁹ per cm and steradian, and 11% of the area of all the transverse lines above 50 cm⁻¹. Together, they have 880 × 10⁻⁹ per cm and steradian.", "No strongest line or area counts as a value, since the structure is unstable as calculated.", "In the vibration at 616 cm⁻¹, with the largest move of an atom taken as 0.1 Å, the first-order changes of length include −0.10 to +0.10 Å for Ta–O (1.88 to 2.13 Å long, and changing most at 2.01) and −0.02 to +0.02 Å for Ba–O (2.68 to 2.89 Å long, and changing most at 2.75).", "For the three strongest lines above 50 cm⁻¹ by the unsettled areas, the sites with at least 15% of the kinetic energy are: O8 (46%) and O3 (24%) in the B2 line at 616 cm⁻¹; Ta3 (31%), Ta4 (25%) and Ta1 (20%) in the A1 line at 83 cm⁻¹; Ta4 (32%) and Ta3 (16%) in the A1 line at 183 cm⁻¹. An element's sites are numbered in the structure's order.", "An imaginary frequency means that in r²SCAN the crystal would distort along that vibration. Moving the atoms along the vibration at 55i cm⁻¹ would lower the space group to Cm.", "Polar modes are given at their transverse frequencies, with only the Raman area that is scattered within about 15 cm⁻¹ of those. Their longitudinal and oblique waves scatter at other frequencies, up to 953 cm⁻¹, and are left out of the lines, the total and the shares.", "Its harmonic spectrum, by frozen waves, has a mode of 54i cm⁻¹ at Γ, so the crystal may distort at 0 K, and all of this is for the undistorted structure."]}, "run_times": {"this_property": ["r²SCAN DFPT Γ-point phonons, permittivity and Born charges with their ground state (23 atoms, 40 k-points, further k-points of its own for the field's response): 78 s on 16 vCPUs (AMD EPYC).", "r²SCAN DFPT Raman tensors and χ⁽²⁾ with their ground state (23 atoms, 16 k-points, 128-point k-mesh for the density and further k-points of its own for the field's response): 7.4 min on 16 vCPUs (AMD EPYC).", "Together these used 2.3 vCPU-hours."]}}